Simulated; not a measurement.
{"formula": "HfZr2Pd4As4", "space_group": "Pm", "property": "relaxed structure and formation energy", "method": {"name": "r²SCAN", "program": "dft", "known_error": "On compounds other than oxides and halides in our tests, it missed measured formation enthalpies by 0.06 eV per atom and volumes by 1.6% on average. Its competing phases and elements may have used any of our builds. Put on one zero, their energies agreed within 0.13 meV per atom in nine of ten, but about one magnetic run in fifty ended in another state."}, "notes": ["A learned potential took the relaxation's first steps, and DFT finished it. No distortion of lower symmetry was looked for, except any that an order of spins or orbitals brings, so the crystal may be unstable against one.", "The values with spin–orbit coupling rest on a further run, with no atom moved. All the others leave it out.", "The hull is built from a list of measured and predicted phases of these elements, in the same method. Most of those were relaxed by a learned potential and then loosely by DFT, which in a few left the potential's cell as it was.", "In our tests the cohesive energies of 22 transition metals missed by 0.4 eV per atom on average, and a compound carries its elements' errors in proportion.", "The states at the Fermi level are averaged over about 0.1 eV.", "A label such as Zr1 counts that element's sites, in the structure's order.", "Our list of phases has no other structure of this formula, so none was compared."], "structure": {"cell": {"a": 6.624, "b": 3.918, "c": 7.692, "beta": 90.29}, "sites": [["Hf", "1a", 0, 0, 0], ["Zr", "1a", 0.4944, 0, 0.1327], ["Zr", "1b", 0.9215, 0.5, 0.6223], ["Pd", "1a", 0.0881, 0, 0.3727], ["Pd", "1a", 0.6015, 0, 0.7507], ["Pd", "1b", 0.3051, 0.5, 0.8722], ["Pd", "1b", 0.8208, 0.5, 0.2507], ["As", "1a", 0.2048, 0, 0.6858], ["As", "1a", 0.6832, 0, 0.4371], ["As", "1b", 0.2207, 0.5, 0.1952], ["As", "1b", 0.7124, 0.5, 0.9374]], "relaxed_in": "r²SCAN", "before_relaxation": {"source": "a calculated one from the Open Quantum Materials Database", "space_group": "Pm", "cell": {"a": 6.621, "b": 3.944, "c": 7.736, "beta": 90.28}, "sites": [["Hf", "1a", 0, 0, 0], ["Zr", "1a", 0.4942, 0, 0.132], ["Zr", "1b", 0.9236, 0.5, 0.6249], ["Pd", "1a", 0.091, 0, 0.3738], ["Pd", "1a", 0.6042, 0, 0.7506], ["Pd", "1b", 0.3061, 0.5, 0.8721], ["Pd", "1b", 0.8201, 0.5, 0.2526], ["As", "1a", 0.2083, 0, 0.6857], ["As", "1a", 0.6822, 0, 0.4373], ["As", "1b", 0.2193, 0.5, 0.1952], ["As", "1b", 0.7121, 0.5, 0.939]]}}, "values": {"formation_energy_eV_per_atom": -0.905, "energy_above_hull_meV_per_atom": 0, "cohesive_energy_eV_per_atom": 5.05, "band_gap_eV": 0.0, "states_at_fermi_level_per_eV_per_atom": 0.1, "unenhanced_sommerfeld_coefficient_mJ_per_K2_per_mol_of_atoms": 0.24, "density_g_per_cm3": 9.04, "volume_Å3_per_atom": 18.15, "magnetic_order": "none", "formation_energy_with_spin_orbit_eV_per_atom": -0.902, "band_gap_with_spin_orbit_eV": 0.0, "states_at_fermi_level_with_spin_orbit_per_eV_per_atom": 0.1, "dimensions_of_bonding": 3, "is_polar": true, "nearest_neighbours_Å": {"Pd–As": 2.48, "Zr–As": 2.65, "Hf–As": 2.77}, "neighbours": {"Hf": "5 As (2 at 2.77, 1 at 2.78 and 2 at 2.86 Å), 6 Pd at 2.92 to 3.25 Å and 4 Zr (1 at 3.42, 1 at 3.51 and 2 at 3.54 Å)", "Zr1": "5 As (1 at 2.65, 2 at 2.71 and 2 at 2.86 Å), 6 Pd at 3.03 to 3.27 Å and 2 Hf at 3.42 and 3.51 Å", "Zr2": "5 As (2 at 2.75, 1 at 2.80 and 2 at 2.89 Å), 6 Pd at 2.93 to 3.18 Å and 2 Hf at 3.54 Å", "Pd1": "4 As (1 at 2.53, 2 at 2.55 and 1 at 2.73 Å), 2 Pd at 2.80 Å, 1 Hf at 2.92 Å and 3 Zr (2 at 2.96 and 1 at 3.27 Å) [PdAs₄ tetrahedron, angles 97 to 116°]", "Pd2": "4 As (1 at 2.48, 2 at 2.54 and 1 at 2.67 Å), 2 Pd at 2.93 Å, 3 Zr (1 at 3.03 and 2 at 3.05 Å) and 1 Hf at 3.25 Å [PdAs₄ tetrahedron, angles 92 to 119°]", "Pd3 and Pd4": "4 As at 2.51 to 2.74 Å, 2 Pd at 2.80 to 2.93 Å, 2 Hf at 2.98 to 3.00 Å and 3 Zr at 2.93 to 3.18 Å [PdAs₄ tetrahedron, angles 92 to 120°]", "As1": "4 Pd (2 at 2.52, 1 at 2.53 and 1 at 2.67 Å), 2 Zr at 2.75 Å and 1 Hf at 2.78 Å", "As2": "4 Pd (1 at 2.48, 2 at 2.60 and 1 at 2.73 Å) and 3 Zr (1 at 2.65 and 2 at 2.89 Å)", "As3": "4 Pd (3 at 2.55 and 1 at 2.69 Å), 2 Zr at 2.71 Å and 2 Hf at 2.86 Å", "As4": "4 Pd (1 at 2.51, 2 at 2.54 and 1 at 2.74 Å), 2 Hf at 2.77 Å and 3 Zr (1 at 2.80 and 2 at 2.86 Å)"}, "shortest_distances_of_other_pairs_Å": {"Hf–Hf": 3.92, "Zr–Zr": 3.92}, "lowest_mixture_of_other_formulas": [{"formula": "Zr3Pd4As4", "space_group": "Pm", "share_of_atoms": 0.667, "formation_energy_eV_per_atom": -0.934, "structure_is_from": "OQMD"}, {"formula": "Hf3Pd4As4", "space_group": "Pm", "share_of_atoms": 0.333, "formation_energy_eV_per_atom": -0.847, "structure_is_from": "OQMD"}], "energy_above_that_mixture_meV_per_atom": 0}, "notes_on_the_results": {"notes": ["Through its 5 As, Hf shares edges with 2 Hf, 4 Zr and 6 Pd, and corners with 4 Zr and 8 Pd. Through its 5 As, Zr1 shares edges with 2 Hf, 2 Zr and 6 Pd, and corners with 4 Hf, 4 Zr (Zr–As–Zr 134 to 135°) and 8 Pd. Through its 5 As, Zr2 shares edges with 2 Hf, 2 Zr and 6 Pd, and corners with 4 Zr (Zr–As–Zr 134 to 135°) and 8 Pd. Through its 4 As, each Pd shares edges with 1 to 2 Hf, 3 Zr and 2 Pd, and corners with 0 to 3 Hf, 3 to 5 Zr and 8 Pd (Pd–As–Pd 98 to 129°).", "The formation energy is relative to hcp Hf, ω-Zr (lower in r²SCAN than its usual form), fcc Pd (ferromagnetic in r²SCAN, unlike the real metal; the moments lower that metal by about 10 meV per Pd atom) and black As (not its usual form).", "No lower state came from starting with parallel spins.", "It has no gap, as the valence and conduction bands overlap, by at least 0.33 eV.", "With spin–orbit coupling it has no gap, as the valence and conduction bands overlap by at least 0.32 eV. Without it there is none, as they overlap by at least 0.33 eV. The two overlaps come from different k-points, so a change in them needn't all be the coupling's."]}, "run_times": {"relaxation_and_ground_state": ["The learned potential PET-MAD, first guess at the structure, which DFT may not use (11 atoms): 11 s on 4 vCPUs (Intel Xeon).", "r²SCAN single point, 2 runs (11 atoms): 25 s (168 k-points, light settings) and 37 s (48 k-points, spin-polarised) on 4 vCPUs (AMD EPYC).", "r²SCAN single point, 3 runs (11 atoms): from 16 s (168 k-points, spin-polarised, light settings) to 62 s (450 k-points) on 16 vCPUs, summing to 94 s.", "r²SCAN relaxation (11 atoms, 192 k-points, 6 steps): 24 s on 16 vCPUs (AMD EPYC).", "r²SCAN single point with band energies, 3 runs (11 atoms, 216 k-points): from 15 s (bands at 50 k-points) to 90 s (bands at 1,038 k-points) on 16 vCPUs (AMD EPYC), summing to 2.3 min.", "r²SCAN single point with band energies (11 atoms, 216 k-points, bands at 10 k-points): 47 s on 4 vCPUs (AMD EPYC).", "r²SCAN single point with density of states (11 atoms, 96 k-points, 768-point k-mesh for the density of states): 25 s on 16 vCPUs (AMD EPYC).", "r²SCAN+SOC single point with density of states (11 atoms, 96 k-points, 768-point k-mesh for the density of states): 2.1 min on 16 vCPUs (AMD EPYC).", "r²SCAN+SOC single point with band energies (11 atoms, 96 k-points, bands at 15 k-points): 48 s on 16 vCPUs (AMD EPYC).", "Together these used 2.1 vCPU-hours."]}}